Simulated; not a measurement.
{"formula": "Sr4Ca", "space_group": "R-3m", "property": "magnetic moments under pressure", "method": {"name": "r²SCAN, from cells of slightly less and more volume with the shape and atoms relaxed, at 0 K", "program": "dft", "known_error": "In our tests of r²SCAN on three strongly magnetic metals, the net moment's fall with pressure was within 12% of the measured one in two of them, but three times too small in YFe₂, and in 29 crystals whose d ln m/d ln V was 1 or more, another meta-GGA found no magnetic order in half, and typically differed by a factor of two in the rest."}, "caution": "The crystal's structure or ground state is in some doubt; see the notes after the results.", "values": {"log_moment_slope_with_log_volume": 0.04, "hydrostatic_bulk_modulus_GPa": 13.1}, "structure": {"cell": {"a": 4.242, "c": 52.139}, "sites": [["Sr", "6c", 0, 0, 0.201], ["Sr", "6c", 0, 0, 0.3973], ["Ca", "3a", 0, 0, 0]], "relaxed_in": "r²SCAN", "starting_structure": "a guess, made by putting other elements into another crystal's structure, and relaxing or resizing it with learned potentials"}, "ground_state": {"method": "r²SCAN", "program": "dft", "energy_above_hull_meV_per_atom": 11, "magnetic_order": "ferromagnetic", "kind_of_order_is_decided_in_this_method": false}, "notes_on_the_results": {"notes": ["With 2% less and more volume (steps of 0.02 in ln V), and the shape and atoms relaxed, in the same magnetic order, the pressure changes by +0.27 and −0.25 GPa, which is a bulk modulus of 13.1 GPa. Each 1% of volume changes a by 0.33% and c by 0.33%.", "The integral of the spin density's size, which is 0.47 μB per atom, changes by −0.07% when squeezed and by +0.07% when stretched, so d ln m/d ln V is 0.04. The net moment changes by +0.018 and −0.018 μB per formula unit.", "The remaining notes are on the crystal's structure and ground state.", "The magnetic order is undecided, since no order with opposed spins was tried. DFT often gives a metal weak moments that the real one lacks, so this one's may not be real."]}, "run_times": {"this_property": ["r²SCAN relaxation in a fixed cell, 5 runs (5 atoms, 361 k-points, spin-polarised): from 27 s to 39 s (both of those: 1 step) on 16 vCPUs (Intel Xeon), summing to 2.6 min."]}}